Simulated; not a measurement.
{"formula": "MgPd12Bi3", "space_group": "P4/mmm", "property": "optical response and colour of a metal", "method": {"name": "r²SCAN", "program": "dft", "known_error": "In our tests on 21 metals, its reflectance near 633 nm missed the measured one by 4 percentage points in the median, but by 19 to 28 in copper, TiN and AuAl₂, and in an earlier test by 38 in VN."}, "notes": ["The spectrum is that of independent particles, without local fields or spin–orbit coupling. The free electrons' damping isn't calculated, but taken as 0.1 eV. The transitions between bands are smeared by 0.1 eV, and their lifetimes, which would smooth peaks and dips, are left out.", "A reflectance is a flat surface's at normal incidence, and the colour is that of its mirror reflection in daylight. They and ε are means over polarisations. The film is free-standing and has that mean ε, and the sunlight is AM1.5G. The sphere is far smaller than the wavelength, and a value for a range is a mean over photon energy.", "The lowest plasmon is taken as the first energy at which ε₁ rises through zero with an ε₂ under 2, or under 5 if that zero is sharp."], "structure": {"cell": {"a": 4.067, "c": 16.167}, "sites": [["Mg", "1a", 0, 0, 0], ["Pd", "1c", 0.5, 0.5, 0], ["Pd", "1d", 0.5, 0.5, 0.5], ["Pd", "2h", 0.5, 0.5, 0.25], ["Pd", "4i", 0, 0.5, 0.1178], ["Pd", "4i", 0, 0.5, 0.373], ["Bi", "1b", 0, 0, 0.5], ["Bi", "2g", 0, 0, 0.2379]], "relaxed_in": "r²SCAN", "starting_structure": "a calculated one from the Alexandria database"}, "values": {"unscreened_plasma_energy_of_free_electrons_eV": 2.36, "least_unscreened_plasma_energy_over_polarisations_eV": 1.71, "polarisation_of_plasmon_and_onset": "across c", "lowest_plasmon_eV": null, "interband_onset_eV": null, "reflectance_percent": {"450 nm": 65, "550 nm": 67, "633 nm": 65, "650 nm": 64}, "permittivity_at_633_nm": {"ε1": -3.1, "ε2": 38}, "interband_ε2": {"0.5 eV": 50, "0.75 eV": 58, "1 eV": 45, "1.25 eV": 39, "1.5 eV": 36, "2 eV": 38, "3 eV": 12, "5 eV": 6.5}, "plasmonic_quality_−ε1/ε2_at_633_nm": 0.08, "colour_CIELAB": {"L*": 85, "a*": -1, "b*": 1, "C*": 1}, "sunlight_absorbed_by_an_opaque_piece_percent": 37, "daylight_through_a_10_nm_film_percent": 13, "width_of_hyperbolic_range_eV": 0.0, "absorption_of_a_small_sphere_in_water_um2_per_um3": {"400 to 700 nm": 12, "700 to 1350 nm": 3.3}, "mean_interband_ε2_from_800_to_2500_nm": 46}, "ground_state": {"method": "r²SCAN", "program": "dft", "energy_above_hull_meV_per_atom": 3, "magnetic_order": "none"}, "notes_on_the_results": {"notes": ["The free electrons' plasma energy is 2.36 eV (2.6 across c and 1.7 along c). The plasmon is given for light polarised across c, where the crystal conducts best. That polarisation's ε₁ first rises through zero at 0.36 eV, but with an ε₂ of 64 that is too damped to count as a plasmon. That polarisation has no plasmon up to 24 eV.", "For light polarised across c, the ε₂ of the transitions between bands is already over 1 at 0.3 eV, the lowest energy that is looked at, so no onset is given.", "The absorption of a small sphere of it in water has no strong, clear peak between 0.5 and 5 eV, but rises to 72 μm² per μm³ by 5 eV. The sphere's plasmon needs ε₁ near −3.5 and a small ε₂.", "From 7.42 eV to 7.60 eV, ε₁ is negative for one polarisation and positive for another, and that is the widest of several such stretches. But to count as hyperbolic it has to be larger in size than ε₂ in both, and no such range is 0.05 eV wide. Within that stretch it comes nearest at 7.51 eV, where ε is −0.11 + 3.1i across c and 0.11 + 2.9i along c."]}, "run_times": {"this_property": ["r²SCAN single point with independent-particle optics (16 atoms, 256 k-points, 128-point k-mesh for the optics, 281 bands, k·p interpolation between the k-points): 6.3 min on 4 vCPUs (Intel Xeon)."]}}